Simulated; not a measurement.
{"formula": "Cs2NaFeCl6", "space_group": "Fm-3m", "property": "orbital make-up of the electronic states", "method": {"name": "r²SCAN+U+rVV10 (U = 2.5 eV on Fe), with Löwdin's projections of the states", "program": "our DFT code", "known_error": "In our tests on eleven compounds of Cr to Ni, VASP's U, which acts on other orbitals than our DFT code's, gave the d states 1 to 9 points more of the valence edge, in one made the lowest empty state another band's, and moved the d states' centre up by up to 0.4 eV and the anion's p down by up to 0.6 in the five where those were compared, while another choice of orbitals often changes a share by 10 to 60% of itself."}, "notes": ["Our DFT code projects the states on free atoms' orbitals, made orthogonal by Löwdin's method, and our own script averages over energy, so counts and shares are approximate.", "A shell's centre is the mean energy of the middle 80% of its filled states, over all its element's atoms, and its marks are the means around their 10% and 90% points. Its count includes its share of the bonds, so a formally empty shell has one too.", "Energies are from the valence-band top, and states are counted down to −12 eV, or −17 for Cs 5p and Cl 3p. A shell may have gaps between its marks, so its centre is a mean and needn't be a level. Weight in a distant band can pull a mark far out, and the centre too.", "The U lowers the filled states of the shell that it acts on and raises the empty ones, so these figures depend on its size.", "The shares of the highest filled and the lowest empty state are means over any states that are degenerate with them. Those within 0.3 eV can differ, since a flatter band nearby can outweigh that state.", "The rest of the states lies in shells that aren't named, such as most elements' outer s, or in no orbital, as between the atoms. Most metals' empty p shells aren't projected on, so their neighbours' counts and shares take in part of that weight.", "The empty d shell of Cs isn't projected on, so the other atoms' shares take in part of that weight.", "These states are calculated without spin–orbit coupling, which would split Cs 5p.", "The remaining notes are on the crystal's structure and ground state.", "In our tests on five chlorides and bromides, the gap in r²SCAN with a U was up to 1.5 eV too narrow.", "r²SCAN+U+rVV10 can choose the wrong magnetic order, or give one to a crystal that really has none."], "values": {"filled_shells": {"Cs 5p": {"electrons_per_atom": 6.0, "centre_eV": -5.78, "lower_mark_eV": -5.9, "upper_mark_eV": -5.4}, "Fe 3d": {"electrons_per_atom": 5.7, "centre_eV": -5.8, "lower_mark_eV": -6.4, "upper_mark_eV": -1.9}, "Cl 3p": {"electrons_per_atom": 5.7, "centre_eV": -1.27, "lower_mark_eV": -3.0, "upper_mark_eV": -0.3}}, "shares_within_0.3_eV_of_the_valence_band_top_percent": {"Cl 3p": 98, "Fe 3d": 2, "the rest": 1}, "shares_within_0.3_eV_of_the_conduction_band_bottom_percent": {"Fe 3d": 83, "Cl 3p": 14, "the rest": 2}, "shares_of_the_highest_filled_state_percent": {"Cl 3p": 100}, "shares_of_the_lowest_empty_state_percent": {"Fe 3d": 92, "Cl 3p": 6, "the rest": 2}}, "structure": {"cell": {"a": 10.265}, "sites": [["Cs", "8c", 0.25, 0.25, 0.25], ["Na", "4a", 0, 0, 0], ["Fe", "4b", 0.5, 0.5, 0.5], ["Cl", "24e", 0.2664, 0, 0]], "relaxed_in": "r²SCAN+U+rVV10 (U = 2.5 eV on Fe)", "starting_structure": "a measured one from the Crystallography Open Database"}, "ground_state": {"method": "r²SCAN+U+rVV10", "program": "our DFT code", "energy_above_hull_meV_per_atom": 0, "magnetic_order": "antiferromagnetic"}, "notes_on_the_results": {"notes": ["The highest energy at which Cs 5p holds most of the states is −5.66 eV, and the next band begins 1.35 eV above that."]}, "run_times": {"this_property": ["Our DFT code, r²SCAN+U+rVV10 single point with density of states (20 atoms, 48 k-points, 384-point k-mesh for the density of states, spin-polarised): 40 s on 16 vCPUs (AMD EPYC)."]}}